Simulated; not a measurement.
{"formula": "LiCoO2", "space_group": "R-3m", "property": "the optical frequencies, with the atoms that move in each", "method": {"name": "lattice dynamics at Γ, starting from the crystal as relaxed in RPBE", "program": "our DFT code", "run_in": "RPBE", "as_run": ["Our DFT code calculated the vibrations at Γ by perturbation theory in RPBE, for the relaxed crystal."], "in_general": "The harmonic frequencies at the zone centre of the primitive cell are calculated in the ground state's own method and magnetic order, for a metal or an insulator. They leave out the longitudinal shift, anharmonicity and the rest of the zone, so they can't show that a crystal is stable. Against 15 or more crystals' measurements, r²SCAN's and HSE06's highest frequency was typically 2 or 3% off, more if soft. Our DFT code gives the force constants, or VASP the forces on displaced atoms, from which our own scripts take them. The scripts impose the crystal's symmetry and the acoustic sum rule, and find the modes."}, "notes": ["Our DFT code calculated the vibrations at Γ by perturbation theory in RPBE, for the relaxed crystal."], "values": {"lowest_optical_vibration_at_Γ_in_cm⁻¹": 205, "highest_vibration_at_Γ_without_the_longitudinal_shift_in_cm⁻¹": 556}, "structure": {"cell": {"a": 2.875, "c": 14.234}, "sites": [["Li", "3a", 0, 0, 0], ["Co", "3b", 0, 0, 0.5], ["O", "6c", 0, 0, 0.2386]], "relaxed_in": "RPBE", "starting_structure": "a measured one from the Crystallography Open Database"}, "notes_on_the_results": {"notes": ["Optical vibrations at Γ in cm⁻¹, each with the element that has the largest share of its kinetic energy: 205 (×2, 93% Li), 340 (84% Li), 428 (×2, 100% O), 486 (×2, 65% O), 512 (51% O), 556 (100% O). In a polar crystal these are the transverse frequencies.", "Each element's frequency in cm⁻¹, if one of its atoms moved in every primitive cell, all in step, with the other atoms held, as a root mean square over sites and directions: Li 258, Co 301 and O 436. That leaves out the forces between an atom and its own copies, the nearest 2.9 Å away, so an atom that moved alone could be far faster. The root mean square of all the frequencies at Γ, with the three acoustic ones as zero, is 366 cm⁻¹."]}, "run_times": {"this_calculation": ["Our DFT code, RPBE DFPT Γ-point phonons with their ground state (4 atoms, 784 k-points): 13 s on 4 vCPUs (Intel Xeon)."]}}